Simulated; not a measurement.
{"formula": "SnS2", "space_group": "R-3m", "property": "point defect", "of": {"defect": "N on S's site", "site": ["S", "6c", 0, 0, 0.1385]}, "method": {"name": "HSE06 supercell at one k-point, with the atoms held where r²SCAN+rVV10 left them after a search in PBEsol, and corrected for its size", "program": "VASP 6.6.1, with our DFT code for the band gap and the permittivities, and pydefect 0.10.1 for the correction", "known_error": "Only two deep acceptors' levels were checked, which were 0.06 and 0.13 eV deeper than measured."}, "notes": ["Charges from +3 to −1 were calculated, in a supercell of 63 atoms whose images lie 9.7 Å apart. There, at one mean-value k-point, away from Γ, VASP relaxed 17 defect structures with PBEsol, and then, with r²SCAN+rVV10, the best at each charge that the defect held. A relaxation stops, often at its first step in the second functional, once it is predicted to gain under 4 meV more in the first or 8 meV in the second, and that gain is counted. One that runs out of steps may have up to 50 meV left. The size correction (after Kumagai and Oba) uses a static permittivity of 5.6 to 16.9 by axis. Of three sites it is on the one that is lowest at a charge of −1, by 0.00 and 0.03 eV in PBEsol. Its other charges were started only there, and on another site its levels may differ.", "VASP then ran HSE06 on four of the defect's structures and on the perfect cell, with the atoms held. Those are the states that were stable in r²SCAN or might become so, and the hybrid hasn't tested any other charge. The valence-band top is the perfect cell's highest level, moved by r²SCAN's step from its k-point to the true top, and the gap of 2.3 eV is HSE06's by our DFT code. These values leave out spin–orbit coupling, which hardly changes the ground state's gap.", "The remaining notes are on the crystal's structure and ground state.", "The gap in r²SCAN+rVV10 is typically 20 to 30% too narrow, by our tests."], "caution": "Some of these results are doubtful; see the notes after them.", "structure": {"cell": {"a": 3.661, "c": 53.699}, "sites": [["Sn", "3a", 0, 0, 0], ["Sn", "6c", 0, 0, 0.4445], ["S", "6c", 0, 0, 0.1385], ["S", "6c", 0, 0, 0.2494], ["S", "6c", 0, 0, 0.3606]], "relaxed_in": "r²SCAN+rVV10", "starting_structure": "a calculated one from the Materials Cloud three-dimensional crystals database, as copied in the data set Massive Atomic Diversity"}, "values": {"host_band_gap_eV": 2.27, "stable_charges": [2, 1, 0, -1], "transition_levels": [{"charges": "+2/+1", "above_valence_band_eV": 0.41, "below_conduction_band_eV": 1.86}, {"charges": "+1/0", "above_valence_band_eV": 0.93, "below_conduction_band_eV": 1.33}, {"charges": "0/-1", "above_valence_band_eV": 1.36, "below_conduction_band_eV": 0.91}]}, "ground_state": {"method": "r²SCAN+rVV10", "program": "our DFT code", "energy_above_hull_meV_per_atom": 0, "magnetic_order": "none"}, "notes_on_the_results": {"notes": ["As the Fermi level rises through the gap, the defect's charge goes from +2 to +1, then 0, then −1. (+2/+1) lies 0.41 eV above the valence-band top and 1.86 eV below the conduction-band bottom. (+1/0) lies 0.93 eV above the valence-band top and 1.33 eV below the conduction-band bottom. (0/−1) lies 1.36 eV above the valence-band top and 0.91 eV below the conduction-band bottom.", "Counting from the valence-band top, the study from r²SCAN+rVV10's energies, in the same gap, has (+2/+1) at 0.27 eV; (+1/0) at 0.72 eV; (0/−1) at 1.34 eV.", "At a charge of −1, it has 3 Sn at 2.12 Å, where S had 3 Sn at 2.57 Å, and lies 0.6 Å off the site. At a charge of 0, with one unpaired electron and 77% of the atoms' spin on one N, it has 3 Sn at 2.19 Å, where S had 3 Sn at 2.57 Å, and lies 0.7 Å off the site. At a charge of +1, it has 1 S at 1.67 Å and 2 Sn at 2.12 Å, where S had 3 Sn at 2.57 Å (of which 1 Sn is now 3.43 Å away), and lies 2.4 Å off the site. At a charge of +2, with one unpaired electron and 65% of the atoms' spin on one N and one S, it has 1 S at 1.65 Å and 2 Sn at 2.15 Å, where S had 3 Sn at 2.57 Å (of which 1 Sn is now 3.52 Å away), and lies 2.5 Å off the site.", "At a charge of +2, HSE06 leaves a force of 0.8 eV/Å, net of any in the perfect cell, on an atom, so that state might gain up to some tenths of an eV by relaxing.", "At a charge of +1 and +2 it has moved so far that it is really an interstitial beside a vacancy. Only the nearest neighbours are listed, so longer bonds may be left out."]}, "run_times": {"this_property": ["Our DFT code, r²SCAN single point, 2 runs (9 atoms): 4 s (49 k-points) and 8 s (200 k-points) on 4 vCPUs (AMD EPYC).", "Our DFT code, r²SCAN single point with band energies, 3 runs (9 atoms): from 6 s (49 k-points, bands at 28 k-points) to 8 s (49 k-points, bands at 39 k-points) on 4 vCPUs (AMD EPYC), summing to 21 s.", "Our DFT code, HSE06 single point with band energies (9 atoms, 49 k-points, bands at 2 k-points): 26 s on 16 vCPUs (AMD EPYC).", "Our DFT code, r²SCAN DFPT Γ-point phonons, permittivity and Born charges with their ground state (9 atoms, 100 k-points, further k-points of its own for the field's response): 23 s on 16 vCPUs (AMD EPYC).", "pydefect, finite-size charge corrections, 20 runs: 2 to 5 s each on 4 vCPUs, summing to 62 s.", "Its runs, timed or not, include those on the perfect crystal, and the semilocal search for the defect's structures."]}}